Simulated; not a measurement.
{"formula": "V3S4", "space_group": "P6_3/m", "property": "vacancy", "of": {"defect": "V vacancy", "charge": 0}, "method": {"name": "r²SCAN supercell, relaxed in a fixed cell", "program": "dft", "known_error": "In 25 pure metals the vacancy's energy was 0.3 eV from the measured one on average and up to 1.1 eV off; no alloy or metallic compound was checked, and of magnetic compounds only two oxides, whose O vacancies were 0.3 and 0.9 eV too high."}, "notes": ["It is in an antiferromagnetic supercell of 56 atoms that repeats every 9.9 Å.", "In the compound the chemical potential of V is at most its element's, and wherever it is lower, the vacancy costs less by as much.", "The remaining notes are on the crystal's structure and ground state.", "A real form can lie above another if it is made at high pressure or temperature. DFT can also misrank two forms, as r²SCAN puts rutile above anatase, and hcp Co above bcc.", "r²SCAN can give a metal moments that are too large, or that the real one lacks, and can choose the wrong order.", "r²SCAN's large moments on V made several metals' volumes over 5% too large in our tests."], "caution": "The crystal's structure or ground state is in some doubt; see the notes after the results.", "structure": {"cell": {"a": 9.297, "c": 3.442}, "sites": [["V", "6h", 0.4857, 0.1306, 0.25], ["S", "2c", "1/3", "2/3", 0.25], ["S", "6h", 0.3551, 0.3091, 0.25]], "relaxed_in": "r²SCAN", "starting_structure": "a measured one from the Crystallography Open Database"}, "values": {"formation_energy_with_its_atom_put_in_its_element_eV": 3.05, "the_same_with_no_atom_moved_eV": 3.36, "element_as": "bcc V (space group Im-3m)", "change_of_net_moment_muB": 1.7}, "ground_state": {"method": "r²SCAN", "program": "dft", "energy_above_hull_meV_per_atom": 47, "magnetic_order": "antiferromagnetic"}, "notes_on_the_results": {"notes": ["A magnetic order or a slight distortion makes its V atoms unlike, and this is the cheapest that was calculated.", "Relaxing moves the nearest atoms: 6 S by under 0.01 Å on average.", "A learned potential (PET-OMat) gave DFT its first guesses, and found no other low minimum by pushing the atoms around this vacancy. Also relaxed: another V, 0.02 eV higher (its largest move is V's 0.10 Å); a third V, 0.02 eV higher (its largest move is V's 0.13 Å).", "The remaining notes are on the crystal's structure and ground state.", "Its volume ends 8% larger than in the measured structure from which it began, which is beyond the usual error.", "The crystal lies 47 meV per atom above another structure of this formula, a measured one (COD 1537894) in space group C2/m.", "A non-collinear magnetic order, of which none was calculated, is likely to be lower.", "In its magnetic order, a distortion strains the crystal by up to 0.8% and shifts atoms by up to 0.04 Å, which is averaged out in the structure that is given.", "The ground state's bands, in r²SCAN, touch or overlap only slightly, and that functional can close a real gap."]}, "run_times": {"this_property": ["The learned potential PET-OMat, relaxations of a supercell with a vacancy (55 atoms, 3 defect positions): 72 s on 16 vCPUs (AMD EPYC).", "r²SCAN relaxation in a fixed cell, 4 runs (18 k-points, spin-polarised): from 1.7 min (55 atoms, 6 steps) to 3.6 min (56 atoms, 5 steps) on 16 vCPUs, summing to 9.2 min.", "r²SCAN single point, 9 runs (spin-polarised): from 14 s (28 atoms, 36 k-points) to 9.4 min (55 atoms, 175 k-points) on 16 vCPUs (AMD EPYC), summing to 40 min.", "Together these used 13 vCPU-hours.", "Its runs, timed or not, include those on the perfect crystal, but not any shared ones behind its element's energy."]}}